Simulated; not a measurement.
{"formula": "GdMn3V4O12", "space_group": "R-3", "property": "phonon spectrum", "method": {"name": "harmonic phonons by finite displacements in r²SCAN+U", "program": "Our DFT code for the forces and phonopy 4.13 for the interpolation, with our own scripts for the force constants and sums", "known_error": "In our tests of r²SCAN, 11 of 136 crystals with a measured structure had an imaginary mode, and in 7 crystals whose lowest mode was at 20i to 73i cm⁻¹, VASP's lay within 9 cm⁻¹ of it."}, "notes": ["Those differ slightly, which adds to the error of any difference between the runs, and can by itself fail a check.", "The force constants are from frozen waves at 4 distinct wavevectors, on a superlattice that is at least 12 Å across.", "The zone's boundary is listed only where a wave doubles the cell.", "The dispersion's lines are in the reciprocal axes of the conventional cell, and run from Γ up to the wave that doubles the primitive cell. A point with * is interpolated, which is least sure for the lowest branches, and can make a real mode imaginary. Without the LO–TO splitting, its longitudinal modes may be too low at ζ = 0, and any interpolated point is less sure.", "A negative frequency is an imaginary one.", "Wavevectors q are in the reciprocal axes of the conventional cell. After ≡ comes the shortest equivalent one.", "The remaining notes are on the crystal's structure and ground state.", "The crystal's structure is within 0.1 Å of space group Im-3.", "In our tests on oxides, the gap in r²SCAN with a U missed measured ones by 0.5 eV on average, and was about as often too wide as too narrow.", "r²SCAN+U can choose the wrong magnetic order, or give one to a crystal that really has none.", "With a U, an order of the d orbitals can distort a crystal far more than it really does."], "caution": "Some of these results are doubtful; see the notes after them.", "values": {"has_imaginary_modes": true, "most_imaginary_frequency_cm-1": -355, "most_imaginary_at": "Γ", "highest_frequency_cm-1": 621, "optical_frequencies_at_gamma_cm-1": [-355, -355, 76, 76, 85, 108, 108, 108, 188, 189, 189, 217, 229, 229, 241, 241, 244, 245, 245, 250, 273, 273, 302, 305, 305, 311, 315, 315, 386, 408, 414, 414, 429, 429, 430, 444, 449, 460, 460, 468, 492, 492, 517, 517, 524, 526, 526, 531, 552, 554, 554, 589, 589, 591, 591, 593, 593], "frequencies_at_zone_boundary_cm-1": {"q = (0, 0, 3/2) ≡ (0, 1, 1/2)": [-185, -185, 96, 99, 99, 129, 133, 133, 145, 145, 151, 193, 198, 198, 202, 202, 202, 218, 224, 224, 270, 277, 277, 285, 288, 288, 304, 304, 304, 360, 360, 360, 379, 379, 380, 380, 380, 441, 457, 459, 459, 460, 484, 484, 504, 520, 521, 521, 526, 526, 546, 546, 550, 550, 554, 559, 596, 603, 603, 605], "q = (1/2, 0, 1/2)": [58, 67, 98, 102, 116, 122, 134, 144, 153, 153, 171, 173, 184, 188, 211, 244, 247, 252, 254, 268, 272, 273, 279, 292, 292, 316, 329, 347, 350, 354, 361, 364, 373, 386, 390, 396, 416, 433, 455, 456, 461, 465, 486, 486, 495, 505, 507, 515, 515, 523, 526, 545, 547, 549, 569, 570, 593, 605, 607, 609], "q = (0, 1/2, 1) ≡ (1/2, 1/2, 0)": [60, 77, 100, 101, 109, 123, 130, 130, 152, 154, 155, 172, 186, 187, 206, 210, 246, 257, 260, 264, 266, 275, 280, 291, 298, 313, 321, 335, 350, 363, 365, 373, 380, 385, 390, 394, 420, 437, 446, 464, 466, 470, 472, 491, 496, 506, 507, 507, 512, 518, 528, 547, 548, 554, 569, 572, 594, 604, 607, 608]}, "dispersion_cm-1": {"(ζ, 0, 0)": {"ζ = 0": [-355, -355, 0, 0, 0, 76, 76, 85, 108, 108, 108, 188, 189, 189, 217, 229, 229, 241, 241, 244, 245, 245, 250, 273, 273, 302, 305, 305, 311, 315, 315, 386, 408, 414, 414, 429, 429, 430, 444, 449, 460, 460, 468, 492, 492, 517, 517, 524, 526, 526, 531, 552, 554, 554, 589, 589, 591, 591, 593, 593], "ζ = 3/4*": [65, 80, 87, 96, 111, 116, 128, 142, 145, 157, 163, 180, 189, 193, 195, 206, 227, 239, 249, 268, 278, 284, 290, 293, 310, 317, 329, 332, 335, 351, 363, 370, 372, 386, 389, 397, 414, 431, 445, 460, 461, 470, 481, 489, 496, 500, 509, 520, 526, 528, 534, 539, 547, 554, 571, 572, 587, 602, 609, 612], "ζ = 3/2": [60, 77, 100, 101, 109, 123, 130, 130, 152, 154, 155, 172, 186, 187, 206, 210, 246, 257, 260, 264, 266, 275, 280, 291, 298, 313, 321, 335, 350, 363, 365, 373, 380, 385, 390, 394, 420, 437, 446, 464, 466, 470, 472, 491, 496, 506, 507, 507, 512, 518, 528, 547, 548, 554, 569, 572, 594, 604, 607, 608]}, "(ζ, ζ, 0)": {"ζ = 0": [-355, -355, 0, 0, 0, 76, 76, 85, 108, 108, 108, 188, 189, 189, 217, 229, 229, 241, 241, 244, 245, 245, 250, 273, 273, 302, 305, 305, 311, 315, 315, 386, 408, 414, 414, 429, 429, 430, 444, 449, 460, 460, 468, 492, 492, 517, 517, 524, 526, 526, 531, 552, 554, 554, 589, 589, 591, 591, 593, 593], "ζ = 1/3*": [-86, 46, 71, 92, 94, 100, 117, 120, 136, 143, 160, 174, 178, 182, 197, 207, 207, 244, 253, 260, 268, 271, 277, 286, 296, 302, 315, 324, 334, 340, 351, 374, 382, 388, 396, 400, 405, 421, 452, 458, 469, 473, 484, 489, 492, 498, 507, 521, 529, 532, 534, 541, 550, 562, 563, 575, 580, 603, 606, 615], "ζ = 1/2": [60, 77, 100, 101, 109, 123, 130, 130, 152, 154, 155, 172, 186, 187, 206, 210, 246, 257, 260, 264, 266, 275, 280, 291, 298, 313, 321, 335, 350, 363, 365, 373, 380, 385, 390, 394, 420, 437, 446, 464, 466, 470, 472, 491, 496, 506, 507, 507, 512, 518, 528, 547, 548, 554, 569, 572, 594, 604, 607, 608]}, "(0, 0, ζ)": {"ζ = 0": [-355, -355, 0, 0, 0, 76, 76, 85, 108, 108, 108, 188, 189, 189, 217, 229, 229, 241, 241, 244, 245, 245, 250, 273, 273, 302, 305, 305, 311, 315, 315, 386, 408, 414, 414, 429, 429, 430, 444, 449, 460, 460, 468, 492, 492, 517, 517, 524, 526, 526, 531, 552, 554, 554, 589, 589, 591, 591, 593, 593], "ζ = 3/4*": [82, 82, 84, 117, 117, 118, 142, 142, 157, 159, 159, 183, 183, 192, 219, 228, 230, 230, 281, 281, 283, 290, 301, 301, 323, 325, 325, 348, 348, 348, 363, 363, 384, 384, 385, 438, 438, 439, 465, 471, 472, 472, 495, 495, 503, 503, 509, 519, 519, 519, 534, 540, 541, 541, 571, 571, 598, 600, 600, 601], "ζ = 3/2": [-185, -185, 96, 99, 99, 129, 133, 133, 145, 145, 151, 193, 198, 198, 202, 202, 202, 218, 224, 224, 270, 277, 277, 285, 288, 288, 304, 304, 304, 360, 360, 360, 379, 379, 380, 380, 380, 441, 457, 459, 459, 460, 484, 484, 504, 520, 521, 521, 526, 526, 546, 546, 550, 550, 554, 559, 596, 603, 603, 605]}}, "density_of_states": {"bin_width_cm-1": 40, "percent_of_modes": [0, 3, 7, 6, 8, 5, 7, 8, 7, 8, 4, 7, 9, 10, 5, 5], "percent_imaginary": 1.1}, "mean_frequency_cm-1": null, "zero_point_energy_meV_per_atom": null, "vibrational_entropy_J_per_K_mol_atoms": null, "isochoric_heat_capacity_J_per_K_mol_atoms": null}, "structure": {"cell": {"a": 10.535, "c": 6.441}, "sites": [["Gd", "3a", 0, 0, 0], ["Mn", "9e", 0.5, 0, 0], ["V", "3b", 0, 0, 0.5], ["V", "9d", 0.5, 0, 0.5], ["O", "18f", 0.0158, 0.1588, 0.6824], ["O", "18f", 0.0442, 0.2627, 0.0828]], "relaxed_in": "r²SCAN+U (U = 1.7 eV on Mn and 1 eV on V)", "starting_structure": "a calculated one from the Open Quantum Materials Database"}, "ground_state": {"method": "r²SCAN+U", "program": "our DFT code", "energy_above_hull_meV_per_atom": 40, "magnetic_order": "ferromagnetic"}, "notes_on_the_results": {"notes": ["No Born charges could be had, so the LO–TO splitting is left out near Γ, and the top of each band of modes may be too low. So may the highest frequency, and any gap between the bands may be too wide or not be real.", "There are imaginary modes at 2 of the 4 wavevectors that were calculated. The lowest calculated mode is 355i cm⁻¹ at Γ. It has 100% of its kinetic energy on O. O moves furthest. So the crystal, as calculated, would distort at 0 K.", "The sums over the modes don't count as values, since they need every mode to be real. With every imaginary mode, which is 1.1% of all, taken as a real one of the same size, the sums over the zone give a mean frequency of 350 cm⁻¹, a zero-point energy of 65.1 meV per atom, and at 298 K an entropy of 18.7 and a heat capacity of 19.3 J/(K·mol of atoms).", "In a magnet with a gap, an imaginary mode of over half the spectrum's highest frequency may mean that the electrons' calculated state is itself unstable, or nearly so, to another order of charges or orbitals. Its size may then be far off, and it needn't show that the real crystal distorts.", "The forces are those of its calculated ferromagnetic order at 0 K.", "Its d or f orbitals are ordered, and how its modes split depends on which of their states the search found.", "The remaining notes are on the crystal's structure and ground state.", "The crystal's relaxation began in space group Im-3 with 20 atoms in the primitive cell, and didn't keep that symmetry."]}, "run_times": {"this_property": ["Our DFT code, r²SCAN+U single point, 100 runs (spin-polarised): from 23 s (20 atoms, 256 k-points) to 5.4 min (40 atoms, 128 k-points) on 16 vCPUs, summing to 5.6 h.", "Our DFT code, PBEsol+U single point (20 atoms, 54 k-points, spin-polarised): 9 s on 16 vCPUs (Intel Xeon).", "Our DFT code, PBEsol+U single point, 11 runs (20 atoms, spin-polarised): from 6 s (3×3×3 k-mesh, light settings) to 2.9 min (54 k-points) on 4 vCPUs, summing to 8.6 min.", "Our DFT code, PBEsol+U search for the lowest filling of the orbitals, 2 runs (20 atoms, 3×3×3 k-mesh, spin-polarised, light settings): 23 s to 3.8 min each on 4 vCPUs (AMD EPYC).", "Our DFT code, PBEsol+U relaxation, 2 runs (20 atoms, spin-polarised): 19 s (8×8×8 k-mesh, 2 steps) and 30 s (5×5×5 k-mesh, 7 steps) on 16 vCPUs.", "Our DFT code, PBEsol+U single point (20 atoms, 3×3×3 k-mesh, spin-polarised, light settings): 42 s on 4 vCPUs (Intel Xeon 6975P-C).", "Our DFT code, PBEsol+U single point with band energies, 3 runs (20 atoms, 8×8×8 k-mesh, spin-polarised): from 17 s (bands at 3 k-points) to 76 s (bands at 172 k-points) on 16 vCPUs, summing to 2.8 min.", "phonopy, phonon spectrum and thermal properties from given force constants (20 atoms): 3 s on 4 vCPUs (AMD EPYC).", "phonopy, phonon density of states from given force constants (20 atoms): 3 s on 4 vCPUs (AMD EPYC).", "phonopy, phonon dispersion from given force constants (20 atoms): 2 s on 4 vCPUs (AMD EPYC).", "Together these used 91 vCPU-hours."]}}